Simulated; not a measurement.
{"formula": "Mg8Rh2Pt", "space_group": "C2/m", "property": "electric field gradients and quadrupole couplings", "method": {"name": "r²SCAN", "program": "dft", "known_error": "These runs use's own PAW data, which differ from the ground state's."}, "notes": ["The gradients are for atoms at rest. Vzz is the tensor's principal value of largest size. A coupling is the size of eQVzz/h, for the isotope's tabulated quadrupole moment Q (Stone, IAEA, INDC(NDS)-0833, 2021). A site's number counts its element's sites in the structure's order.", "Spin–orbit coupling is left out, which can move the gradients at and beside Pt. In our tests it moved some heavy elements' by next to nothing, and Bi's in Bi₂Se₃ by over half.", "We haven't compared a gradient at Pt with measurement, so the known error doesn't cover it."], "caution": "Some of these results are doubtful; see the notes after them.", "values": {"sites": {"Mg1": {"Vzz_1e21_V_per_m2": 1.71, "asymmetry": 0.08, "isotope": "25Mg", "quadrupole_coupling_size_MHz": 8.24, "highest_NQR_line_MHz": 2.47}, "Mg2": {"Vzz_1e21_V_per_m2": -0.85, "asymmetry": 0.01, "isotope": "25Mg", "quadrupole_coupling_size_MHz": 4.1, "highest_NQR_line_MHz": 1.23}, "Mg3": {"Vzz_1e21_V_per_m2": 0.9, "asymmetry": 0.32, "isotope": "25Mg", "quadrupole_coupling_size_MHz": 4.31, "highest_NQR_line_MHz": 1.27}, "Mg4": {"Vzz_1e21_V_per_m2": -1.37, "asymmetry": 0.28, "isotope": "25Mg", "quadrupole_coupling_size_MHz": 6.57, "highest_NQR_line_MHz": 1.94}, "Rh": {"Vzz_1e21_V_per_m2": 0.78, "asymmetry": 0.75}, "Pt": {"Vzz_1e21_V_per_m2": -9.62, "asymmetry": 0.83, "Vzz_axis": "at 35° to its shortest bond (to Mg)"}}}, "structure": {"cell": {"a": 14.073, "b": 4.457, "c": 6.797, "beta": 115.76}, "sites": [["Mg", "4i", 0.1201, 0, 0.4429], ["Mg", "4i", 0.1721, 0, 0.9129], ["Mg", "4i", 0.3442, 0, 0.7893], ["Mg", "4i", 0.4676, 0, 0.2684], ["Rh", "4i", 0.2946, 0, 0.348], ["Pt", "2a", 0, 0, 0]], "relaxed_in": "r²SCAN", "starting_structure": "a calculated one from the Alexandria database"}, "ground_state": {"method": "r²SCAN", "program": "dft", "energy_above_hull_meV_per_atom": 35, "magnetic_order": "none"}, "notes_on_the_results": {"notes": ["By Löwdin's projections in the DFT code, Pt's d orbitals hold 9.47 electrons, and dxy + dx²−y² − (dxz + dyz)/2 − dz² is +0.01, with z along the axis of Vzz. These counts move charge from anions to cations, so they compare only between sites with like neighbours, and to about 0.03 electron. A positive imbalance makes Vzz more positive, but uneven p orbitals, which aren't counted, often outweigh it.", "The gradient at Pt is what is left of large parts that cancel.", "At Mg1, Mg2, Mg3, Mg4 and Rh, a coarser mesh of k-points may change the gradient by up to a quarter, or by 0.04 × 10²¹ V/m² where it is small.", "Where the asymmetry is near 1, Vzz's sign and axis say little."]}, "run_times": {"this_property": ["r²SCAN single point with electric field gradients (11 atoms, 1,024 k-points): 86 s on 4 vCPUs (Intel Xeon).", "r²SCAN single point with electric field gradients on a coarser k-mesh as a check (11 atoms, 480 k-points): 84 s on 4 vCPUs (Intel Xeon).", "r²SCAN single point (11 atoms, 480 k-points): 16 s on 16 vCPUs (AMD EPYC).", "Together these used 16 vCPU-minutes."]}}